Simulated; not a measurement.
{"formula": "Y2Sn5", "space_group": "Pmmn", "property": "Raman spectrum", "method": {"name": "harmonic modes at Γ, from force constants by perturbation theory in r²SCAN", "program": "The DFT code, with our own scripts for the modes and their symmetries", "known_error": "In our tests on 8 metals, half of 23 measured Raman lines were met within 2.1%, but three were 13 to 15% off."}, "notes": ["The lines' areas aren't calculated.", "The k-points can move a metal's low modes far: in our tests a denser mesh raised one by half in one metal, and made a large imaginary one real in another.", "The values leave out spin–orbit coupling."], "caution": "Some of these results are doubtful; see the notes after them.", "values": {"lines_allowed_by_symmetry": 21, "strongest_line_cm-1": null, "strongest_line_percent_of_area": null, "strongest_line_efficiency_1e-9_per_cm_per_sr": null, "total_efficiency_1e-9_per_cm_per_sr": null, "lines": [{"frequency_cm-1": 35, "symmetry": "B3g", "kinetic_energy_and_motion": "Sn 79%, Y 21%"}, {"frequency_cm-1": 35, "symmetry": "B2g", "kinetic_energy_and_motion": "Sn 81%, Y 19%"}, {"frequency_cm-1": 53, "symmetry": "B3g", "kinetic_energy_and_motion": "Sn 85%"}, {"frequency_cm-1": 54, "symmetry": "B2g", "kinetic_energy_and_motion": "Sn 85%, Y 15%"}, {"frequency_cm-1": 59, "symmetry": "Ag", "kinetic_energy_and_motion": "Sn 92%"}, {"frequency_cm-1": 73, "symmetry": "Ag", "kinetic_energy_and_motion": "Sn 100%"}, {"frequency_cm-1": 75, "symmetry": "B3g", "kinetic_energy_and_motion": "Sn 72%, Y 28%"}, {"frequency_cm-1": 80, "symmetry": "Ag", "kinetic_energy_and_motion": "Sn 100%"}, {"frequency_cm-1": 103, "symmetry": "B2g", "kinetic_energy_and_motion": "Y 51%, Sn 49%"}, {"frequency_cm-1": 112, "symmetry": "Ag", "kinetic_energy_and_motion": "Y 70%, Sn 30%"}, {"frequency_cm-1": 114, "symmetry": "B3g", "kinetic_energy_and_motion": "Sn 100%"}, {"frequency_cm-1": 119, "symmetry": "B2g", "kinetic_energy_and_motion": "Sn 98%"}, {"frequency_cm-1": 120, "symmetry": "B3g", "kinetic_energy_and_motion": "Sn 99%"}, {"frequency_cm-1": 122, "symmetry": "Ag", "kinetic_energy_and_motion": "Sn 58%, Y 42%"}, {"frequency_cm-1": 123, "symmetry": "B2g", "kinetic_energy_and_motion": "Sn 93%"}, {"frequency_cm-1": 146, "symmetry": "Ag", "kinetic_energy_and_motion": "Y 52%, Sn 48%"}, {"frequency_cm-1": 157, "symmetry": "B2g", "kinetic_energy_and_motion": "Y 65%, Sn 35%"}, {"frequency_cm-1": 161, "symmetry": "B3g", "kinetic_energy_and_motion": "Y 69%, Sn 31%"}, {"frequency_cm-1": 171, "symmetry": "Ag", "kinetic_energy_and_motion": "Sn 72%, Y 28%"}, {"frequency_cm-1": 180, "symmetry": "B2g", "kinetic_energy_and_motion": "Sn 59%, Y 41%"}, {"frequency_cm-1": 180, "symmetry": "B3g", "kinetic_energy_and_motion": "Y 66%, Sn 34%"}], "optical_modes_by_where_symmetry_allows_them": {"Raman": "7Ag + 7B2g + 7B3g", "infrared": "6B1u + 6B2u + 6B3u"}}, "structure": {"origin_choice": 2, "cell": {"a": 4.336, "b": 4.423, "c": 19.38}, "sites": [["Y", "2a", 0.25, 0.25, 0.1277], ["Y", "2b", 0.25, 0.75, 0.6977], ["Sn", "2a", 0.25, 0.25, 0.4261], ["Sn", "2a", 0.25, 0.25, 0.5753], ["Sn", "2a", 0.25, 0.25, 0.8409], ["Sn", "2b", 0.25, 0.75, 0.002], ["Sn", "2b", 0.25, 0.75, 0.2628]], "relaxed_in": "r²SCAN", "starting_structure": "a calculated one from the Materials Cloud three-dimensional crystals database, as copied in the data set Massive Atomic Diversity"}, "ground_state": {"method": "r²SCAN", "program": "dft", "energy_above_hull_meV_per_atom": 0, "magnetic_order": "none"}, "notes_on_the_results": {"notes": ["In r²SCAN the crystal has no gap, so any laser would be in resonance.", "A separate calculation of its harmonic spectrum, by frozen waves, found no imaginary mode at its own wavevectors.", "The remaining notes are on the crystal's structure and ground state.", "Learned potentials relaxed some other structures of this formula and put them higher, and DFT didn't calculate them, so one may still be lower."]}, "run_times": {"this_property": ["r²SCAN DFPT Γ-point phonons with their ground state (14 atoms, 252 k-points): 32 min on 16 vCPUs (Intel Xeon)."]}}